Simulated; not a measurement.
{"material": "HfN on c-BN(110)", "family": "contacts to nitride semiconductors", "design": {"semiconductor": "c-BN", "face": "(110)", "contact": "HfN"}, "name": "HfN on c-BN(110)", "semiconductor": "c-BN", "semiconductor_face": "(110)", "contact": "HfN", "contact_structure": "rock salt", "contact_space_group": "Fm-3m", "spin": "none, so any magnetic order is left out", "terminating_element": null, "segregated_element": null, "method": "Periodic cells of alternating semiconductor and contact, each with two interfaces and its own orientation of the contact, which takes the strain. The learned potential PET-MAD chose each cell's endings and arrangement. Our DFT code then relaxed all but the semiconductor's middle in r²SCAN (PAW, 480 eV). A barrier joins r²SCAN's Fermi level to the bulk's HSE06 band edges through the electrostatic potential in that middle, with spin–orbit coupling in the valence edge. It and the interface energy are means of the cell's two interfaces. The interface energy is against the bulk semiconductor and the strained contact, whose strain energy is the learned potential's, at the chemical potentials given, which are in the middle of any range that is left free, and against the pure element for any added atoms. That with no reservoir has each cell at the potentials that favour it least, of those that the two crystals allow. A relaxation has settled once its forces are under 0.12 eV/Å and the next step promises under 0.03 eV, or once they are under 0.35 eV/Å and two steps have gained under 0.03 eV.", "check_against_measurements": {"summary": "This method failed its comparison with measurements on such contacts. Against published electron barriers of 13 contacts on GaN and AlN, it was 1.16 eV off (root mean square), though studies of n-type and p-type layers differ by more than that among themselves. Within one study, the difference between two contacts was 1.00 eV off, which is worse than the 0.42 eV of predicting none. AlGaN₂, BN, most compounds and interface energies are unchecked. That comparison came before the search was made to favour stoichiometric faces, and a rerun of most of its cases was still worse than predicting none. The calculated gaps of GaN and AlN are 3.15 and 5.61 eV, against a measured 3.43 (Liu et al., MRS Proceedings) and 6.02 (Physical Review B 82, 075208, 2010). So these values are this method's, and aren't known to be a real contact's.", "properties": {}}, "notes": ["with one cell, the barrier is that of the arrangement found, and another search could give a different one", "every interface is clean and at 0 K; the search lets the outer 3 to 4 Å of each crystal mix, which for a reactive metal can take up most or all of the contact, as that may be only 11 Å thick", "the search is short and can miss the lowest arrangement, and the barriers have no image lowering or band bending", "the k-mesh is shifted to leave out the zone's centre, so states at a band's very edge aren't sampled; a negative barrier means that the Fermi level lies in the band, and its size is rough", "VASP supplied the band edges' small steps from the k-mesh to the true extrema, and the spin–orbit shift"], "electron_barrier_eV": 4.23, "hole_barrier_eV": 1.56, "hse06_band_gap_eV": 5.78, "interface_energy_J_per_m2": 3.68, "interface_energy_with_no_reservoir_J_per_m2": 4.45, "values_are": "means over the cells", "cells_without_a_result": 0, "barrier_standard_error_eV": 0.27, "barrier_standard_error_is": "from the 0.27 eV by which such a contact's cells usually scatter", "chemical_potentials_against_the_elements_eV": {"B": -1.32, "N": -1.32, "Hf": -2.44}, "cells": [{"contact_face": "(110)", "contact_strains_percent": [-2.2, -2.2], "area_angstrom2": 27.7, "formula": "B42Hf14N58", "electron_barrier_eV": 4.23, "hole_barrier_eV": 1.56, "interface_energy_J_per_m2": 3.68, "k_mesh": [6, 4, 1], "largest_force_eV_per_angstrom": 0.336, "relaxation_settled": true, "thickest_mixed_layer_angstrom": 0.0, "contact_atoms": 30, "contact_atoms_over_3.6_angstrom_from_the_semiconductors": 20, "structure_from_the_learned_potential": {"lattice_angstrom": [[2.555, 3.613, 0.0], [-5.11, 3.613, 0.0], [-1.279, 2.721, 32.132]], "species": ["Hf", "Hf", "N", "N", "N", "N", "Hf", "Hf", "N", "N", "Hf", "B", "N", "N", "N", "B", "B", "B", "B", "N", "N", "B", "N", "B", "N", "N", "N", "B", "B", "B", "B", "B", "N", "N", "N", "B", "B", "B", "N", "N", "N", "N", "N", "N", "B", "B", "B", "N", "N", "N", "B", "B", "B", "N", "N", "N", "B", "B", "B", "N", "N", "N", "B", "B", "B", "N", "N", "N", "B", "B", "B", "N", "N", "N", "B", "B", "B", "B", "B", "N", "N", "N", "B", "N", "B", "N", "N", "B", "B", "B", "B", "N", "N", "N", "B", "Hf", "N", "N", "Hf", "Hf", "N", "N", "N", "N", "Hf", "Hf", "N", "N", "Hf", "Hf", "N", "N", "Hf", "Hf"], "cartesian_positions_angstrom": [[-0.05, 2.723, -14.982], [-2.618, 4.54, -14.859], [-1.323, 0.916, -14.909], [-3.896, 2.737, -14.856], [-1.269, 3.586, -13.333], [1.142, 1.881, -13.281], [-2.636, 1.848, -13.216], [-5.085, 3.574, -13.099], [-1.326, 0.941, -11.847], [-1.327, 6.201, -11.776], [-0.084, 2.787, -11.762], [-1.278, 6.232, -10.328], [-2.523, 2.781, -9.655], [-2.562, 6.377, -9.607], [-0.001, 2.625, -9.62], [-1.344, 1.986, -9.395], [1.339, 2.016, -9.348], [0.012, 0.019, -8.336], [-2.516, 3.648, -8.334], [-1.304, 0.919, -8.335], [-3.816, 4.534, -8.332], [-0.053, 3.689, -8.274], [-1.282, 4.448, -8.21], [-1.279, 5.394, -7.056], [-2.555, 6.341, -7.033], [-2.573, 2.693, -7.022], [0.01, 2.705, -7.012], [-1.289, 1.828, -6.998], [1.286, 1.826, -6.994], [-0.001, 0.003, -5.75], [-2.557, 3.606, -5.754], [-0.012, 3.621, -5.733], [-1.285, 0.907, -5.745], [-3.832, 4.516, -5.748], [-1.29, 4.514, -5.727], [-1.283, 5.412, -4.466], [-1.284, 1.811, -4.461], [1.276, 1.805, -4.466], [-2.56, 6.325, -4.47], [-0.002, 2.71, -4.465], [-2.566, 2.71, -4.469], [-1.278, 4.517, -3.194], [-3.832, 4.517, -3.194], [-1.278, 0.903, -3.194], [-2.555, 3.613, -3.194], [-5.11, 3.613, -3.194], [0.0, 3.613, -3.194], [-2.555, 2.71, -1.916], [-2.555, 6.323, -1.916], [0.0, 2.71, -1.916], [-1.278, 5.42, -1.916], [1.278, 1.807, -1.916], [-1.278, 1.807, -1.916], [-1.278, 4.517, -0.639], [-3.832, 4.517, -0.639], [-1.278, 0.903, -0.639], [-2.555, 3.613, -0.639], [0.0, 0.0, -0.639], [0.0, 3.613, -0.639], [-2.555, 2.71, 0.639], [-2.555, 6.323, 0.639], [0.0, 2.71, 0.639], [-1.278, 5.42, 0.639], [-3.832, 5.42, 0.639], [-1.278, 1.807, 0.639], [-1.278, 4.517, 1.916], [-3.832, 4.517, 1.916], [-1.278, 0.903, 1.916], [-2.555, 3.613, 1.916], [-5.11, 3.613, 1.916], [0.0, 3.613, 1.916], [-2.555, 2.71, 3.194], [-2.555, 6.323, 3.194], [0.0, 2.71, 3.194], [-1.278, 5.42, 3.194], [1.278, 1.807, 3.194], [-1.278, 1.807, 3.194], [-2.55, 3.634, 4.441], [-0.01, 0.026, 4.445], [-3.822, 4.511, 4.461], [1.264, 4.507, 4.459], [-1.283, 4.538, 4.483], [0.002, 3.594, 4.511], [0.005, 2.635, 5.66], [1.232, 1.88, 5.716], [-2.533, 2.72, 5.776], [-2.576, 6.331, 5.778], [-1.23, 1.836, 5.775], [-1.261, 5.438, 5.783], [-2.494, 3.827, 6.784], [-0.066, 0.18, 6.83], [-1.286, 4.569, 7.049], [-3.836, 4.435, 7.049], [-1.244, 0.972, 7.099], [-0.001, 4.427, 7.763], [-3.916, 4.609, 9.195], [-0.046, 4.403, 9.208], [-2.605, 6.372, 9.278], [-1.249, 5.393, 10.529], [1.2, 3.666, 10.655], [-2.69, 3.7, 10.714], [0.008, 1.792, 10.767], [-0.07, 4.56, 12.291], [-2.593, 6.343, 12.34], [-1.339, 2.745, 12.298], [-3.88, 4.541, 12.416], [-0.077, 1.856, 13.951], [-2.588, 3.63, 13.967], [-1.331, 5.45, 13.986], [1.215, 3.65, 13.992], [-0.033, 4.533, 15.607], [-2.633, 6.372, 15.609], [-3.899, 4.554, 15.574], [-1.33, 2.738, 15.584]]}, "structure_relaxed_in_r2scan": {"lattice_angstrom": [[2.555, 3.613, 0.0], [-5.11, 3.613, 0.0], [-1.223, 2.699, 32.135]], "species": ["Hf", "Hf", "N", "N", "N", "N", "Hf", "Hf", "N", "N", "Hf", "B", "N", "N", "N", "B", "B", "B", "B", "N", "N", "B", "N", "B", "N", "N", "N", "B", "B", "B", "B", "B", "N", "N", "N", "B", "B", "B", "N", "N", "N", "N", "N", "N", "B", "B", "B", "N", "N", "N", "B", "B", "B", "N", "N", "N", "B", "B", "B", "N", "N", "N", "B", "B", "B", "N", "N", "N", "B", "B", "B", "N", "N", "N", "B", "B", "B", "B", "B", "N", "N", "N", "B", "N", "B", "N", "N", "B", "B", "B", "B", "N", "N", "N", "B", "Hf", "N", "N", "Hf", "Hf", "N", "N", "N", "N", "Hf", "Hf", "N", "N", "Hf", "Hf", "N", "N", "Hf", "Hf"], "cartesian_positions_angstrom": [[-0.152, 2.741, -14.973], [-2.7, 4.541, -14.836], [-1.429, 0.933, -14.92], [-4.013, 2.759, -14.876], [-1.374, 3.604, -13.342], [1.035, 1.904, -13.29], [-2.722, 1.853, -13.224], [-5.165, 3.574, -13.057], [-1.414, 0.944, -11.867], [-1.396, 6.215, -11.776], [-0.217, 2.815, -11.731], [-1.298, 6.225, -10.316], [-2.505, 2.776, -9.699], [-2.583, 6.394, -9.62], [0.001, 2.603, -9.623], [-1.346, 1.976, -9.375], [1.339, 2.01, -9.344], [0.017, 0.026, -8.334], [-2.508, 3.65, -8.337], [-1.303, 0.907, -8.333], [-3.813, 4.526, -8.34], [-0.047, 3.68, -8.262], [-1.27, 4.454, -8.231], [-1.273, 5.393, -7.054], [-2.546, 6.341, -7.041], [-2.567, 2.7, -7.029], [0.013, 2.692, -7.023], [-1.292, 1.824, -7.001], [1.3, 1.826, -6.999], [0.004, 0.004, -5.757], [-2.544, 3.609, -5.754], [-0.008, 3.612, -5.741], [-1.284, 0.902, -5.752], [-3.82, 4.513, -5.756], [-1.276, 4.511, -5.728], [-1.273, 5.415, -4.471], [-1.278, 1.809, -4.469], [1.281, 1.808, -4.473], [-2.55, 6.326, -4.475], [0.003, 2.711, -4.468], [-2.555, 2.712, -4.47], [-1.278, 4.517, -3.194], [-3.832, 4.517, -3.194], [-1.278, 0.903, -3.194], [-2.555, 3.613, -3.194], [-5.11, 3.613, -3.194], [0.0, 3.613, -3.194], [-2.555, 2.71, -1.916], [-2.555, 6.323, -1.916], [0.0, 2.71, -1.916], [-1.278, 5.42, -1.916], [1.278, 1.807, -1.916], [-1.278, 1.807, -1.916], [-1.278, 4.517, -0.639], [-3.832, 4.517, -0.639], [-1.278, 0.903, -0.639], [-2.555, 3.613, -0.639], [0.0, 0.0, -0.639], [0.0, 3.613, -0.639], [-2.555, 2.71, 0.639], [-2.555, 6.323, 0.639], [0.0, 2.71, 0.639], [-1.278, 5.42, 0.639], [-3.832, 5.42, 0.639], [-1.278, 1.807, 0.639], [-1.278, 4.517, 1.916], [-3.832, 4.517, 1.916], [-1.278, 0.903, 1.916], [-2.555, 3.613, 1.916], [-5.11, 3.613, 1.916], [0.0, 3.613, 1.916], [-2.555, 2.71, 3.194], [-2.555, 6.323, 3.194], [0.0, 2.71, 3.194], [-1.278, 5.42, 3.194], [1.278, 1.807, 3.194], [-1.278, 1.807, 3.194], [-2.538, 3.623, 4.448], [-0.013, 0.014, 4.443], [-3.819, 4.497, 4.47], [1.273, 4.51, 4.477], [-1.278, 4.533, 4.487], [0.005, 3.593, 4.509], [0.01, 2.652, 5.686], [1.236, 1.878, 5.715], [-2.534, 2.708, 5.782], [-2.569, 6.329, 5.774], [-1.226, 1.841, 5.788], [-1.26, 5.441, 5.78], [-2.49, 3.814, 6.775], [-0.067, 0.174, 6.819], [-1.295, 4.573, 7.062], [-3.828, 4.409, 7.065], [-1.222, 0.975, 7.145], [-0.007, 4.414, 7.761], [-4.005, 4.62, 9.177], [-0.098, 4.415, 9.222], [-2.67, 6.377, 9.3], [-1.314, 5.395, 10.509], [1.133, 3.669, 10.652], [-2.76, 3.71, 10.711], [-0.058, 1.797, 10.798], [-0.124, 4.554, 12.322], [-2.665, 6.352, 12.35], [-1.405, 2.749, 12.274], [-3.932, 4.537, 12.408], [-0.124, 1.843, 13.947], [-2.653, 3.633, 13.981], [-1.394, 5.453, 13.959], [1.158, 3.647, 14.001], [-0.094, 4.534, 15.615], [-2.674, 6.358, 15.596], [-3.948, 4.549, 15.599], [-1.388, 2.739, 15.583]]}}], "notes_on_the_results": {"notes": ["the search could add or remove atoms at the chemical potentials given, as if from a reservoir, and the interface energy includes what that gained; had the two crystals been their only source, with pure elements left over, the same cells would give 4.45 J/m², or less if those elements reacted in turn"]}, "run_times": ["structure search with the learned potential PET-MAD (114 atoms): 953 s on 16 vCPUs (AMD EPYC).", "r²SCAN relaxation in our DFT code (114 atoms): 161 s on 16 vCPUs (AMD EPYC).", "r²SCAN single point in our DFT code (114 atoms): 356 s on 16 vCPUs (Intel Xeon)."]}